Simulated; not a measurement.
{"formula": "CsK2Ho(PO4)2", "space_group": "P-3m1", "property": "point defect", "of": {"defect": "O vacancy", "site": ["O", "2d", "1/3", "2/3", 0.9214]}, "method": {"name": "DD-RSH-CAM supercell at one k-point, with the atoms held where r²SCAN left them after a search in PBEsol, and corrected for its size", "program": "VASP 6.6.1, with our DFT code for the band gap and the permittivities, and pydefect 0.10.1 for the correction", "known_error": "Seven anion vacancies' levels were 0.2 eV from measured ones on average."}, "notes": ["In our tests on nine oxides of Zn, Cd or main-group metals, DD-RSH-CAM's gap was always wider than the measured one, by 0.7 eV on average. So this gap may be too wide, and levels may lie nearer one edge or both than is given.", "The remaining notes are on the crystal's structure and ground state.", "Ho is calculated as trivalent, with its 4f electrons held in the core, so their moment and levels are left out. Its PAW file is pslibrary's, regenerated with an added f projector that was set by agreement with VASP.", "The gap in r²SCAN is usually too narrow, but the 4f levels that are left out, above all Pr's and Tb's, can really lie inside a wide gap, and make the real one narrower still."], "caution": "Some of these results are doubtful; see the notes after them.", "values": {"host_band_gap_eV": 9.28, "stable_charges": [2, 1, 0], "further_charges_may_be_stable": true, "transition_levels": [{"charges": "+2/+1", "above_valence_band_eV": 3.26, "below_conduction_band_eV": 6.02}, {"charges": "+1/0", "above_valence_band_eV": 4.43, "below_conduction_band_eV": 4.85}]}, "structure": {"cell": {"a": 5.651, "c": 7.955}, "sites": [["Cs", "1a", 0, 0, 0], ["K", "2d", "1/3", "2/3", 0.254], ["Ho", "1b", 0, 0, 0.5], ["P", "2d", "1/3", "2/3", 0.7313], ["O", "2d", "1/3", "2/3", 0.9214], ["O", "6i", 0.1849, 0.8151, 0.6624]], "relaxed_in": "r²SCAN", "starting_structure": "a measured one from the Crystallography Open Database"}, "ground_state": {"method": "r²SCAN", "program": "our DFT code", "energy_above_hull_meV_per_atom": 0, "magnetic_order_without_4f_moments": "none"}, "notes_on_the_results": {"notes": ["Charges from +2 to 0 were calculated, in a supercell of 56 atoms whose images lie 9.8 Å apart. There, at one mean-value k-point, away from Γ, VASP relaxed six defect structures with PBEsol, and then, with r²SCAN, the best at each charge that the defect held. A relaxation stops, often at its first step in the second functional, once it is predicted to gain under 4 meV more in the first or 8 meV in the second, and that gain is counted. One that runs out of steps may have up to 50 meV left. The size correction (after Kumagai and Oba) uses a static permittivity of 8.0 to 8.7 by axis. Of two sites it is on the one that is lowest at a charge of +2, by 0.02 eV in PBEsol. Its other charges were started only there, and on another site its levels may differ.", "VASP then ran DD-RSH-CAM on three of the defect's structures and on the perfect cell, with the atoms held. Those are the states that were stable in r²SCAN or might become so, and the hybrid hasn't tested any other charge. The valence-band top is the perfect cell's highest level, moved by r²SCAN's step from its k-point to the true top, and the gap of 9.3 eV is DD-RSH-CAM's by our DFT code. The 4f electrons of Ho are held in the core, so any band edge, level or trapping that they would bring is left out. DD-RSH-CAM's share of exact exchange falls from 100% at short range to 37% at long range, which is the inverse of the crystal's electronic permittivity, and is half way between at 0.3 Å.", "As the Fermi level rises through the gap, the defect's charge goes from +2 to +1, then 0. (+2/+1) lies 3.26 eV above the valence-band top and 6.02 eV below the conduction-band bottom. (+1/0) lies 4.43 eV above the valence-band top and 4.85 eV below the conduction-band bottom. No negative state was found to be stable in the gap.", "Counting from the valence-band top, the study from r²SCAN's energies, in HSE06's gap of 6.8 eV, has (+2/+1) at 1.46 eV; (+1/0) at 2.52 eV. That puts (+2/+1) 5.34 eV and (+1/0) 4.28 eV below HSE06's conduction-band bottom.", "At a charge of +2, its nearest P (at first 1.51 Å away) moves about 0.45 Å outwards. At a charge of +1, with one unpaired electron and 89% of the atoms' spin on one P and three O, its nearest P (at first 1.51 Å away) moves about 0.8 Å outwards. At a charge of 0, its nearest P (at first 1.51 Å away) moves about 0.1 Å inwards.", "At a charge of 0, DD-RSH-CAM leaves a force of 1.1 eV/Å, net of any in the perfect cell, on an atom, so that state might gain up to some tenths of an eV by relaxing.", "No run was made at a negative charge, since the search stops where PBEsol shows no level of the defect's own for more electrons, so such a state isn't ruled out.", "The study in r²SCAN has these doubts, which the hybrid hasn't tested. At a charge of +2, the P that has lost its O may regain a fourth bond by sharing an anion from nearby. Two thirds of such vacancies relaxed to that form in our runs, but no starting structure had it, and this one may have missed it. Of eight that missed it and were repeated in a larger supercell, two reached it there, in zircon-type YVO₄ and ScVO₄, and their energies fell by 1.7 and 1.0 eV. So here the energy at +2 may be too high, and a level too low or missing."]}, "run_times": {"this_property": ["Our DFT code, r²SCAN DFPT permittivity and Born charges with their ground state (14 atoms, 48 k-points): 30 s on 16 vCPUs (AMD EPYC).", "Our DFT code, RPA@r²SCAN dielectric matrix at one q-point with its ground state (14 atoms, 4 k-points, 918 empty bands, 150 eV screening cutoff): 7 s on 16 vCPUs (AMD EPYC).", "Our DFT code, DD-RSH-CAM single point (14 atoms, 36 k-points): 15 s on 16 vCPUs (AMD EPYC).", "Our DFT code, DD-RSH-CAM's screened stand-in single point with band energies (14 atoms, 36 k-points, bands at 1 k-point): 41 s on 16 vCPUs (Intel Xeon).", "Our DFT code, r²SCAN single point (14 atoms, 48 k-points): 7 s on 4 vCPUs (AMD EPYC).", "Our DFT code, HSE06 single point with band energies (14 atoms, 36 k-points, bands at 1 k-point): 33 s on 16 vCPUs (AMD EPYC).", "Our DFT code, r²SCAN single point with band energies (14 atoms, 100 k-points, bands at 4 k-points): 12 s on 4 vCPUs (AMD EPYC).", "Our DFT code, r²SCAN DFPT Γ-point phonons, permittivity and Born charges with their ground state (14 atoms, 48 k-points): 2.5 min on 16 vCPUs (AMD EPYC).", "pydefect, finite-size charge corrections, 9 runs: 2 to 3 s each on 4 vCPUs (AMD EPYC), summing to 23 s.", "Its runs, timed or not, include those on the perfect crystal, and the semilocal search for the defect's structures."]}}